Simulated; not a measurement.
{"series": "Core levels after a step on bare InAs(110): HY dissociates at a bond to H", "what_changes": "the molecule HY", "about": "These values are gathered from the members' own records, and the series may have further members that aren't given here. A pair of members is compared in the methods that have both. The methods disagree on it if two put it in opposite orders, each by more than any stated margin, and it's otherwise too close to tell if one is within that margin. Signs are counted likewise. A percentage is null where the mean size is within the margin. Agreement between methods doesn't show that they're right.", "quantities": [{"quantity": "shift from the substrate's own line, of a surface atom that the species has changed, in eV", "methods_and_checks": ["Plane-wave PAW DFT in VASP 6.6.1, as the difference of total energies with and without a core hole, corrected on a surface for the hole's periodic images. Each functional takes the same structure, which r²SCAN+rVV10 in our DFT code relaxed, mostly from a learned potential's proposal. Each element's binding energies are tied to one measured line, so the functionals' agreement on their size shows little, and it's their changes between members that test them. The runs have a frozen core, and on our test molecules r²SCAN's 2p shifts of Al, Si, P and S were on average 6 to 7% larger than all-electron PySCF's, by up to 0.6 eV, and some metals' were off by as large a share or more. A small shift whose initial- and final-state parts nearly cancel can be off by a larger one. A member with unlike atoms of an element gives the sort that its note names. Unless the quantity names an element, that atom can be of another element from one member to the next, as the one that binds comes first. Outside metals each face has its own zero, its vacuum level, so a change of binding energy between faces includes that of their potentials, and spectra wouldn't show it as it stands. Members can differ in their site and coverage, and their own records have the known errors."], "members": [{"member": "H₂", "note": "3d5/2 of surface In bonded to H and 3 As; its sort is unchecked against measurements", "r²SCAN": -0.16, "HSE06": -0.17, "PBEsol": -0.12}, {"member": "H₂O", "note": "3d5/2 of surface In bonded to 3 As, and to O of the species; its sort is unchecked against measurements", "r²SCAN": -0.27, "HSE06": -0.26, "PBEsol": -0.23}, {"member": "H₂S", "note": "3d5/2 of surface In bonded to 3 As, and to S of the species; its sort is unchecked against measurements", "r²SCAN": -0.06, "HSE06": -0.05, "PBEsol": -0.03}, {"member": "MeOH", "note": "3d5/2 of surface In bonded to 3 As, and to O of the species; its sort is unchecked against measurements", "r²SCAN": -0.25, "HSE06": -0.23, "PBEsol": -0.21}, {"member": "NH₃", "note": "3d5/2 of surface In bonded to 3 As, and to N of the species; its sort is unchecked against measurements", "r²SCAN": -0.3, "HSE06": -0.29, "PBEsol": -0.24}, {"member": "N₂H₄", "note": "3d5/2 of surface In bonded to 3 As, and to N of the species; its sort is unchecked against measurements", "r²SCAN": -0.05, "HSE06": -0.03, "PBEsol": -0.04}], "agreement": {"margin": 0.1, "all methods": {"on_each_member's_sign": {"agree": 4, "disagree": 0, "too_close_to_tell": 2}, "on_each_pair's_order": {"agree": 7, "disagree": 0, "too_close_to_tell": 8}}, "HSE06 against r²SCAN": {"on_each_member's_sign": {"agree": 4, "disagree": 0, "too_close_to_tell": 2}, "on_each_pair's_order": {"agree": 8, "disagree": 0, "too_close_to_tell": 7}, "mean_difference": 0.01, "mean_absolute_difference_as_percent_of_the_mean_size": 7.3, "mean_absolute_difference_in_changes_between_members_as_percent_of_their_mean_size": 9.1}, "PBEsol against r²SCAN": {"on_each_member's_sign": {"agree": 4, "disagree": 0, "too_close_to_tell": 2}, "on_each_pair's_order": {"agree": 8, "disagree": 0, "too_close_to_tell": 7}, "mean_difference": 0.0367, "mean_absolute_difference_as_percent_of_the_mean_size": 20.2, "mean_absolute_difference_in_changes_between_members_as_percent_of_their_mean_size": 14.2}}}, {"quantity": "O 1s binding energy from the clean face's vacuum level, in eV", "methods_and_checks": ["Plane-wave PAW DFT in VASP 6.6.1, as the difference of total energies with and without a core hole, corrected on a surface for the hole's periodic images. Each functional takes the same structure, which r²SCAN+rVV10 in our DFT code relaxed, mostly from a learned potential's proposal. Each element's binding energies are tied to one measured line, so the functionals' agreement on their size shows little, and it's their changes between members that test them. The runs have a frozen core, and on our test molecules r²SCAN's 2p shifts of Al, Si, P and S were on average 6 to 7% larger than all-electron PySCF's, by up to 0.6 eV, and some metals' were off by as large a share or more. A small shift whose initial- and final-state parts nearly cancel can be off by a larger one. A member with unlike atoms of an element gives the sort that its note names. Unless the quantity names an element, that atom can be of another element from one member to the next, as the one that binds comes first. Outside metals each face has its own zero, its vacuum level, so a change of binding energy between faces includes that of their potentials, and spectra wouldn't show it as it stands. Members can differ in their site and coverage, and their own records have the known errors."], "members": [{"member": "H₂O", "note": "1s of O in OH, bonded to H, and to In of the surface; its sort is unchecked against measurements", "r²SCAN": 534.47, "HSE06": 534.37, "PBEsol": 534.54}, {"member": "MeOH", "note": "1s of O in CH3O, bonded to C, and to In of the surface; its sort is unchecked against measurements", "r²SCAN": 534.44, "HSE06": 534.35, "PBEsol": 534.6}], "agreement": {"margin": 0.1, "all methods": {"on_each_member's_sign": {"agree": 2, "disagree": 0}, "on_each_pair's_order": {"agree": 0, "disagree": 0, "too_close_to_tell": 1}}, "HSE06 against r²SCAN": {"on_each_member's_sign": {"agree": 2, "disagree": 0}, "on_each_pair's_order": {"agree": 0, "disagree": 0, "too_close_to_tell": 1}, "mean_difference": -0.095, "mean_absolute_difference_as_percent_of_the_mean_size": 0.0, "mean_absolute_difference_in_changes_between_members_as_percent_of_their_mean_size": null}, "PBEsol against r²SCAN": {"on_each_member's_sign": {"agree": 2, "disagree": 0}, "on_each_pair's_order": {"agree": 0, "disagree": 0, "too_close_to_tell": 1}, "mean_difference": 0.115, "mean_absolute_difference_as_percent_of_the_mean_size": 0.0, "mean_absolute_difference_in_changes_between_members_as_percent_of_their_mean_size": null}}}, {"quantity": "N 1s binding energy from the clean face's vacuum level, in eV", "methods_and_checks": ["Plane-wave PAW DFT in VASP 6.6.1, as the difference of total energies with and without a core hole, corrected on a surface for the hole's periodic images. Each functional takes the same structure, which r²SCAN+rVV10 in our DFT code relaxed, mostly from a learned potential's proposal. Each element's binding energies are tied to one measured line, so the functionals' agreement on their size shows little, and it's their changes between members that test them. The runs have a frozen core, and on our test molecules r²SCAN's 2p shifts of Al, Si, P and S were on average 6 to 7% larger than all-electron PySCF's, by up to 0.6 eV, and some metals' were off by as large a share or more. A small shift whose initial- and final-state parts nearly cancel can be off by a larger one. A member with unlike atoms of an element gives the sort that its note names. Unless the quantity names an element, that atom can be of another element from one member to the next, as the one that binds comes first. Outside metals each face has its own zero, its vacuum level, so a change of binding energy between faces includes that of their potentials, and spectra wouldn't show it as it stands. Members can differ in their site and coverage, and their own records have the known errors."], "members": [{"member": "NH₃", "note": "1s of N in NH2, bonded to 2 H, and to In of the surface; its sort is unchecked against measurements", "r²SCAN": 401.43, "HSE06": 401.4, "PBEsol": 401.53}, {"member": "N₂H₄", "note": "1s of N in H3N2, bonded to 2 H and N, and to In of the surface; its sort is unchecked against measurements", "r²SCAN": 404.78, "HSE06": 404.74, "PBEsol": 404.79}], "agreement": {"margin": 0.1, "all methods": {"on_each_member's_sign": {"agree": 2, "disagree": 0}, "on_each_pair's_order": {"agree": 1, "disagree": 0}}, "HSE06 against r²SCAN": {"on_each_member's_sign": {"agree": 2, "disagree": 0}, "on_each_pair's_order": {"agree": 1, "disagree": 0}, "mean_difference": -0.035, "mean_absolute_difference_as_percent_of_the_mean_size": 0.0, "mean_absolute_difference_in_changes_between_members_as_percent_of_their_mean_size": 0.3}, "PBEsol against r²SCAN": {"on_each_member's_sign": {"agree": 2, "disagree": 0}, "on_each_pair's_order": {"agree": 1, "disagree": 0}, "mean_difference": 0.055, "mean_absolute_difference_as_percent_of_the_mean_size": 0.0, "mean_absolute_difference_in_changes_between_members_as_percent_of_their_mean_size": 2.7}}}]}